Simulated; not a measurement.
{"formula": "IrIn3", "space_group": "Pnma", "property": "surface energy and work function", "of": {"face": "(1 0 0)", "termination": "In, with Ir at 1.03 Å beneath it as cut"}, "method": {"name": "r²SCAN on a slab", "program": "dft", "known_error": "In our r²SCAN tests, work functions were 0.2 eV too low on average and up to 0.7 (37 faces of 16 crystals), and five elements' mean surface energies within 21% of measurement; compounds' are untested."}, "notes": ["The surface stress is rough: in our test on one face of a metal, it went from 0.8 to 1.9 N/m with the mesh and the thickness.", "The cut isn't flat, but goes round some atoms.", "The cut breaks 31.4 In–In (3.05 to 3.59 Å) and 13.4 Ir–In (2.79 to 2.83 Å) bonds per nm², for the two new faces together.", "The slab is bare and stoichiometric. A learned potential (PET-OMat) chose its cut and starting positions, from which r²SCAN relaxed it. A reconstruction may have been missed, and no other thickness was tried.", "The values leave out spin–orbit coupling."], "values": {"surface_energy_J_per_m2": 0.94, "work_function_eV": 4.13, "tensile_surface_stress_averaged_over_directions_N_per_m": 0.9, "outer_atoms_move_out_from_slab_middle_A": {"In": -0.26}}, "structure": {"cell": {"a": 7.494, "b": 8.349, "c": 5.345}, "sites": [["Ir", "4c", 0.1281, 0.25, 0.0625], ["In", "4c", 0.4913, 0.25, 0.918], ["In", "8d", 0.1687, 0.5537, 0.8634]], "relaxed_in": "r²SCAN", "starting_structure": "a calculated one from the Materials Project", "slab": {"atoms": 32, "thickness_A": 15.0, "surface_cell": {"a": 5.35, "b": 8.35, "gamma": 90.0}}}, "ground_state": {"method": "r²SCAN", "program": "dft", "energy_above_hull_meV_per_atom": 0, "magnetic_order": "none"}, "run_times": {"this_property": ["The learned potential PET-OMat, first guess at the structure, which DFT may not use (16 atoms): 6 s on 4 vCPUs (AMD EPYC).", "The learned potential PET-OMat, screening and relaxations of candidate slabs, 3 runs (at most 112 atoms): from 61 s (1 face) to 4.0 min (13 faces) on 16 vCPUs (Intel Xeon), summing to 6.0 min.", "r²SCAN relaxation in a fixed cell, 4 runs (cell with vacuum): from 34 s (32 atoms, 35 k-points, 5 steps) to 86 s (48 atoms, 20 k-points, 6 steps) on 16 vCPUs (AMD EPYC), summing to 3.9 min.", "r²SCAN single point, 7 runs: from 22 s (16 atoms, 693 k-points) to 3.7 min (48 atoms, 48 k-points, cell with vacuum) on 16 vCPUs, summing to 8.2 min.", "Together these used 4.9 vCPU-hours.", "These runs were for 4 cuts of its faces together."]}}